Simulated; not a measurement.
{"formula": "TaRhSn", "space_group": "F-43m", "property": "phonon spectrum", "method": {"name": "harmonic phonons by finite displacements in r²SCAN", "program": "The DFT code for the forces and phonopy 4.13 for the interpolation, with our own scripts for the force constants and sums", "known_error": "In our tests of r²SCAN on insulators without moments, the highest optical frequency at Γ, without any longitudinal shift, was typically 1.3% from the measured one (91 crystals) and the entropy at 298 K 1.2% (62), with nine in ten within about 6 and 4%, but one soft polar mode was 30% too low."}, "notes": ["The force constants are from frozen waves at 8 distinct wavevectors, on a superlattice that is at least 17 Å across.", "The LO–TO splitting is from Born charges and ε∞ found by perturbation theory with r²SCAN.", "The optical frequencies at Γ are without the shift of the longitudinal modes.", "The sums over the modes are given whether or not the crystal survives to each temperature, and leave out anharmonicity and thermal expansion.", "An instability between the calculated wavevectors could be missed, as could a weak one to a uniform strain.", "The Debye temperature is that of a Debye spectrum with the same mean frequency, and can lie far from the usual one, which rests on the sound waves.", "The dispersion's lines are in the reciprocal axes of the conventional cell, and run from Γ up to the wave that doubles the primitive cell. A point with * is interpolated, which is least sure for the lowest branches, and can make a real mode imaginary. At ζ = 0 the longitudinal modes have their shift for that direction.", "The values leave out spin–orbit coupling.", "The remaining notes are on the crystal's structure and ground state.", "In an intermetallic compound, boride, carbide or silicide of a transition metal, the gap in r²SCAN can be too wide as well as too narrow.", "With spin–orbit coupling a gap in r²SCAN is usually too narrow, so it needn't be nearer the real one than the gap without."], "structure": {"cell": {"a": 6.155}, "sites": [["Ta", "4a", 0, 0, 0], ["Rh", "4c", 0.25, 0.25, 0.25], ["Sn", "4b", 0.5, 0.5, 0.5]], "relaxed_in": "r²SCAN", "starting_structure": "a calculated one from the Materials Project"}, "values": {"has_imaginary_modes": false, "highest_frequency_cm-1": 260, "optical_frequencies_at_gamma_cm-1": [162, 162, 162, 223, 223, 223], "highest_longitudinal_frequency_at_gamma_cm-1": 260, "frequencies_at_zone_boundary_cm-1": {"L": [99, 99, 142, 142, 159, 164, 221, 221, 229], "X": [103, 103, 108, 148, 148, 202, 220, 220, 230]}, "dispersion_cm-1": {"(ζ, 0, 0)": {"ζ = 0": [0, 0, 0, 162, 162, 168, 223, 223, 260], "ζ = 1/4*": [35, 35, 65, 161, 163, 163, 221, 221, 259], "ζ = 1/2": [67, 67, 118, 149, 162, 162, 220, 220, 255], "ζ = 3/4*": [92, 92, 117, 155, 155, 177, 220, 220, 243], "ζ = 1": [103, 103, 108, 148, 148, 202, 220, 220, 230]}, "(ζ, ζ, 0)": {"ζ = 0": [0, 0, 0, 162, 162, 168, 223, 223, 260], "ζ = 1/4*": [47, 50, 91, 156, 159, 168, 220, 224, 253], "ζ = 1/2": [90, 93, 139, 140, 156, 172, 216, 223, 238], "ζ = 3/4*": [107, 113, 118, 134, 158, 191, 211, 221, 234], "ζ = 1": [103, 103, 108, 148, 148, 202, 220, 220, 230]}, "(ζ, ζ, ζ)": {"ζ = 0": [0, 0, 0, 162, 162, 168, 223, 223, 260], "ζ = 1/8*": [29, 29, 58, 161, 161, 168, 223, 223, 257], "ζ = 1/4": [59, 59, 109, 157, 157, 166, 222, 222, 247], "ζ = 3/8*": [85, 85, 147, 148, 148, 163, 222, 222, 236], "ζ = 1/2": [99, 99, 142, 142, 159, 164, 221, 221, 229]}}, "density_of_states": {"bin_width_cm-1": 20, "percent_of_modes": [0, 1, 2, 3, 8, 12, 9, 17, 11, 3, 10, 20, 4]}, "mean_frequency_cm-1": 162, "mean_frequency_by_element_cm-1": {"Ta": 136, "Rh": 190, "Sn": 159}, "debye_temperature_of_the_mean_frequency_K": 311, "widest_gap_cm-1": 0, "zero_point_energy_meV_per_atom": 30.1, "vibrational_free_energy_meV_per_atom": {"50 K": 30, "100 K": 26, "200 K": 8, "298 K": -22, "600 K": -156, "1000 K": -393}, "vibrational_entropy_J_per_K_mol_atoms": {"50 K": 2.8, "100 K": 10.7, "200 K": 24.2, "298 K": 33.4, "600 K": 50.3, "1000 K": 63.0}, "isochoric_heat_capacity_J_per_K_mol_atoms": {"50 K": 6.7, "100 K": 16.1, "200 K": 22.1, "298 K": 23.6, "600 K": 24.6, "1000 K": 24.8}, "isochoric_specific_heat_at_298_K_J_per_g_K": 0.176, "mean_on_site_force_constant_N_per_m": {"Ta": 215, "Rh": 238, "Sn": 196}, "rms_displacement_along_one_axis_at_298_K_Å": {"Ta": 0.058, "Rh": 0.06, "Sn": 0.064}, "rms_displacement_along_one_axis_at_0_K_Å": {"Ta": 0.028, "Rh": 0.032, "Sn": 0.032}}, "ground_state": {"method": "r²SCAN", "program": "dft", "energy_above_hull_meV_per_atom": 0, "magnetic_order": "none"}, "notes_on_the_results": {"notes": ["The zone's boundary is listed only where a wave doubles the cell. The softest mode there has 40% of its kinetic energy on Ta, 31% on Rh and 28% on Sn, and moves the atoms mostly across the wavevector. Rh moves furthest.", "The spectrum has no gap wider than 6 cm⁻¹."]}, "run_times": {"this_property": ["r²SCAN single point, 8 runs: from 6 s (3 atoms, 8×8×8 k-mesh) to 25 s (6 atoms, 256 k-points) on 4 vCPUs (AMD EPYC), summing to 2.5 min.", "r²SCAN single point, 16 runs (12 atoms, 128 k-points): 12 to 17 s each on 16 vCPUs (AMD EPYC), summing to 3.9 min.", "r²SCAN DFPT permittivity and Born charges with their ground state (3 atoms, 6×6×6 k-mesh, further k-points of its own for the field's response): 14 s on 4 vCPUs (Intel Xeon 6975P-C).", "phonopy, phonon spectrum and thermal properties from given force constants (3 atoms): 2 s on 4 vCPUs (AMD EPYC).", "phonopy, phonon density of states from given force constants (3 atoms): 3 s on 4 vCPUs (AMD EPYC).", "phonopy, phonon dispersion from given force constants (3 atoms): 2 s on 4 vCPUs (AMD EPYC).", "Together these used 74 vCPU-minutes."]}}